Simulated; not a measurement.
{"formula": "YCuMgTe3", "space_group": "P2_1/m", "property": "band gap under pressure", "method": {"name": "r²SCAN+rVV10, from cells of slightly less and more volume with the shape and atoms relaxed, at 0 K", "program": "dft", "known_error": "In our tests of r²SCAN on nine mostly stiff crystals without moments, the gap's dE/d ln V was on average 1.0 eV from the measured one and its dE/dP 7 meV per GPa, though a soft crystal's error per GPa can be many times that."}, "notes": ["The slopes leave out spin–orbit coupling, which can change them.", "The remaining notes are on the crystal's structure and ground state.", "r²SCAN+rVV10 puts Cu's and Ag's filled d levels too high, so such a compound's gap is typically 0.6 to 1.1 eV too narrow, and can close."], "structure": {"cell": {"a": 8.207, "b": 4.079, "c": 9.642, "beta": 100.1}, "sites": [["Y", "2e", 0.1862, 0.25, 0.2743], ["Cu", "2e", 0.063, 0.25, 0.5702], ["Mg", "2e", 0.6619, 0.25, 0.1592], ["Te", "2e", 0.0822, 0.25, 0.8454], ["Te", "2e", 0.5947, 0.25, 0.8518], ["Te", "2e", 0.7399, 0.25, 0.4745]], "relaxed_in": "r²SCAN+rVV10", "starting_structure": "a calculated one from the Alexandria database"}, "values": {"gap_slope_with_pressure_meV_per_GPa": -34.2, "gap_slope_with_log_volume_eV": 1.51, "least_direct_gap_slope_with_log_volume_eV": 1.13, "hydrostatic_bulk_modulus_GPa": 44.1}, "ground_state": {"method": "r²SCAN+rVV10", "program": "dft", "energy_above_hull_meV_per_atom": 28, "band_gap_eV": 0.58, "band_gap_with_spin_orbit_eV": 0.49, "magnetic_order": "none"}, "notes_on_the_results": {"notes": ["With 2% less and more volume (steps of 0.02 in ln V), and the shape and atoms relaxed, the pressure changes by +0.92 and −0.84 GPa, which is a bulk modulus of 44.1 GPa. Each 1% of volume changes a by 0.29%, b by 0.17% and c by 0.50%, and the angles too.", "The r²SCAN+rVV10 gap changes by −30 meV when squeezed and by +30 meV when stretched, so dE/d ln V is 1.51 eV and dE/dP is −34.2 meV per GPa.", "The least direct gap changes by −23 meV when squeezed and by +23 meV when stretched, so its dE/d ln V is 1.13 eV and its dE/dP is −25.6 meV per GPa."]}, "run_times": {"this_property": ["r²SCAN+rVV10 relaxation in a fixed cell, 9 runs (12 atoms, 120 k-points): from 17 s (3 steps) to 27 s (5 steps) on 16 vCPUs (AMD EPYC), summing to 3.3 min.", "r²SCAN+rVV10 single point with band energies, 3 runs (12 atoms, 84 k-points): from 9 s (bands at 49 k-points) to 11 s (bands at 46 k-points) on 16 vCPUs (AMD EPYC), summing to 30 s.", "Together these used 60 vCPU-minutes."]}}